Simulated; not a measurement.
{"formula": "BiSF", "space_group": "Pnma", "property": "phonon spectrum", "method": {"name": "harmonic phonons by finite displacements in r²SCAN+rVV10", "program": "The DFT code for the forces and phonopy 4.13 for the interpolation, with our own scripts for the force constants and sums", "known_error": "In our tests of r²SCAN on insulators without moments, the highest optical frequency at Γ, without any longitudinal shift, was typically 1.3% from the measured one (91 crystals) and the entropy at 298 K 1.2% (62), with nine in ten within about 6 and 4%, but one soft polar mode was 30% too low."}, "notes": ["The force constants are from frozen waves at 8 distinct wavevectors, on a superlattice that is at least 7 Å across.", "The LO–TO splitting is from Born charges and ε∞ found by perturbation theory with r²SCAN.", "The optical frequencies at Γ are without the shift of the longitudinal modes.", "The sums over the modes are given whether or not the crystal survives to each temperature, and leave out anharmonicity and thermal expansion.", "An instability between the calculated wavevectors could be missed, as could a weak one to a uniform strain.", "The Debye temperature is that of a Debye spectrum with the same mean frequency, and can lie far from the usual one, which rests on the sound waves.", "The dispersion's lines are in the reciprocal axes of the conventional cell, and run from Γ up to the wave that doubles the primitive cell. A point with * is interpolated, which is least sure for the lowest branches, and can make a real mode imaginary. At ζ = 0 the longitudinal modes have their shift for that direction. On a superlattice under 10 Å across, a low mode with * can be off by half or more, as one was in our test of HfVGe.", "Wavevectors q are in the reciprocal axes of the conventional cell.", "The vibrations are calculated without spin–orbit coupling, which can shift them with such heavy atoms.", "The remaining notes are on the crystal's structure and ground state.", "Without spin–orbit coupling, the gap in r²SCAN+rVV10 of a compound of Pb, Bi or Po can be far wider than the real one, as it is in PbTe and Bi₂Te₃.", "With spin–orbit coupling a gap in r²SCAN+rVV10 is usually too narrow, so it needn't be nearer the real one than the gap without."], "caution": "Some of these results are doubtful; see the notes after them.", "values": {"has_imaginary_modes": false, "highest_frequency_cm-1": 335, "optical_frequencies_at_gamma_cm-1": [29, 40, 50, 56, 60, 62, 68, 77, 95, 96, 130, 138, 146, 171, 175, 176, 187, 194, 221, 238, 245, 249, 249, 251, 253, 258, 267, 269, 273, 273, 293, 308, 327], "highest_longitudinal_frequency_at_gamma_cm-1": 335, "frequencies_at_zone_boundary_cm-1": {"q = (0, 0, 1/2)": [25, 25, 34, 34, 43, 43, 49, 49, 68, 68, 107, 107, 112, 112, 122, 122, 173, 173, 208, 208, 220, 220, 246, 246, 249, 249, 255, 255, 268, 268, 275, 275, 286, 286, 325, 325], "q = (1/2, 0, 0)": [36, 36, 38, 38, 39, 39, 43, 43, 88, 88, 102, 102, 141, 141, 167, 167, 188, 188, 195, 195, 211, 211, 226, 226, 229, 229, 255, 255, 275, 275, 279, 279, 305, 305, 312, 312], "q = (1/2, 0, 1/2)": [37, 37, 39, 39, 40, 40, 42, 42, 88, 88, 98, 98, 146, 146, 166, 166, 189, 189, 204, 204, 209, 209, 214, 214, 228, 228, 263, 263, 266, 266, 278, 278, 300, 300, 317, 317], "q = (0, 1/2, 1/2)": [41, 41, 49, 49, 60, 60, 73, 73, 105, 105, 128, 128, 141, 141, 154, 154, 199, 199, 206, 206, 213, 213, 218, 218, 233, 233, 239, 239, 254, 254, 273, 273, 287, 287, 310, 310], "q = (0, 1/2, 0)": [44, 44, 50, 50, 61, 61, 71, 71, 107, 107, 127, 127, 143, 143, 149, 149, 200, 200, 203, 203, 214, 214, 218, 218, 227, 227, 228, 228, 256, 256, 281, 281, 298, 298, 302, 302], "q = (1/2, 1/2, 1/2)": [46, 46, 46, 46, 58, 58, 58, 58, 119, 119, 119, 119, 146, 146, 146, 146, 188, 188, 188, 188, 216, 216, 216, 216, 237, 237, 237, 237, 264, 264, 264, 264, 306, 306, 306, 306], "q = (1/2, 1/2, 0)": [47, 47, 47, 47, 61, 61, 61, 61, 119, 119, 119, 119, 152, 152, 152, 152, 188, 188, 188, 188, 215, 215, 215, 215, 238, 238, 238, 238, 257, 257, 257, 257, 308, 308, 308, 308]}, "dispersion_cm-1": {"(ζ, 0, 0)": {"ζ = 0": [0, 0, 0, 29, 40, 50, 56, 60, 68, 75, 77, 96, 130, 138, 146, 171, 175, 176, 182, 187, 221, 238, 245, 249, 249, 251, 253, 258, 267, 269, 273, 273, 293, 302, 308, 335], "ζ = 1/4*": [26, 28, 32, 36, 39, 47, 47, 56, 67, 78, 95, 102, 119, 153, 158, 167, 168, 191, 192, 200, 206, 227, 232, 233, 238, 243, 253, 258, 274, 275, 275, 275, 300, 304, 308, 327], "ζ = 1/2": [36, 36, 38, 38, 39, 39, 43, 43, 88, 88, 102, 102, 141, 141, 167, 167, 188, 188, 195, 195, 211, 211, 226, 226, 229, 229, 255, 255, 275, 275, 279, 279, 305, 305, 312, 312]}, "(0, ζ, 0)": {"ζ = 0": [0, 0, 0, 29, 40, 50, 56, 60, 62, 77, 95, 96, 130, 138, 146, 171, 175, 176, 187, 194, 221, 238, 245, 248, 249, 249, 251, 258, 267, 269, 273, 273, 293, 308, 317, 327], "ζ = 1/4*": [35, 36, 47, 55, 58, 59, 84, 87, 90, 95, 98, 107, 140, 157, 170, 173, 187, 188, 206, 210, 214, 220, 223, 228, 228, 243, 245, 246, 249, 254, 272, 278, 291, 300, 306, 313], "ζ = 1/2": [44, 44, 50, 50, 61, 61, 71, 71, 107, 107, 127, 127, 143, 143, 149, 149, 200, 200, 203, 203, 214, 214, 218, 218, 227, 227, 228, 228, 256, 256, 281, 281, 298, 298, 302, 302]}, "(0, 0, ζ)": {"ζ = 0": [0, 0, 0, 29, 40, 50, 60, 60, 62, 68, 77, 95, 96, 130, 139, 146, 171, 176, 187, 194, 221, 238, 245, 249, 249, 251, 253, 256, 267, 269, 273, 273, 281, 293, 321, 327], "ζ = 1/4*": [18, 21, 25, 28, 41, 46, 48, 61, 66, 72, 81, 102, 102, 126, 133, 133, 172, 175, 195, 202, 217, 237, 240, 249, 249, 251, 253, 255, 268, 269, 273, 275, 282, 291, 323, 327], "ζ = 1/2": [25, 25, 34, 34, 43, 43, 49, 49, 68, 68, 107, 107, 112, 112, 122, 122, 173, 173, 208, 208, 220, 220, 246, 246, 249, 249, 255, 255, 268, 268, 275, 275, 286, 286, 325, 325]}}, "density_of_states": {"bin_width_cm-1": 20, "percent_of_modes": [0, 5, 11, 6, 4, 6, 3, 5, 5, 6, 9, 11, 9, 8, 5, 6, 0]}, "mean_frequency_cm-1": 176, "mean_frequency_by_element_cm-1": {"Bi": 79, "S": 232, "F": 216}, "debye_temperature_of_the_mean_frequency_K": 337, "widest_gap_cm-1": 0, "zero_point_energy_meV_per_atom": 32.7, "vibrational_free_energy_meV_per_atom": {"50 K": 32, "100 K": 27, "200 K": 7, "298 K": -24, "600 K": -161, "1000 K": -403}, "vibrational_entropy_J_per_K_mol_atoms": {"50 K": 5.2, "100 K": 12.8, "200 K": 25.7, "298 K": 34.6, "600 K": 51.4, "1000 K": 64.0}, "isochoric_heat_capacity_J_per_K_mol_atoms": {"50 K": 7.5, "100 K": 15.0, "200 K": 21.4, "298 K": 23.2, "600 K": 24.5, "1000 K": 24.8}, "isochoric_specific_heat_at_298_K_J_per_g_K": 0.268, "mean_on_site_force_constant_N_per_m": {"Bi": 110, "S": 108, "F": 56}, "rms_displacement_along_one_axis_at_298_K_Å": {"Bi": 0.112, "S": 0.093, "F": 0.116}, "rms_displacement_along_one_axis_at_0_K_Å": {"Bi": 0.037, "S": 0.051, "F": 0.068}, "rms_displacement_by_axis_at_298_K_Å": {"Bi": {"a": 0.114, "b": 0.1, "c": 0.119}, "S": {"a": 0.096, "b": 0.088, "c": 0.094}, "F": {"a": 0.118, "b": 0.1, "c": 0.128}}}, "structure": {"cell": {"a": 6.697, "b": 3.915, "c": 8.539}, "sites": [["Bi", "4c", 0.244, 0.25, 0.0888], ["S", "4c", 0.0314, 0.25, 0.8259], ["F", "4c", 0.1333, 0.25, 0.4541]], "relaxed_in": "r²SCAN+rVV10", "starting_structure": "a calculated one from the Alexandria database"}, "ground_state": {"method": "r²SCAN+rVV10", "program": "dft", "energy_above_hull_meV_per_atom": 3, "magnetic_order": "none"}, "notes_on_the_results": {"notes": ["The zone's boundary is listed only where a wave doubles the cell. The softest mode there has 98% of its kinetic energy on Bi, and moves the atoms mostly along b. Bi moves furthest.", "The spectrum has no gap wider than 6 cm⁻¹.", "The displacements are rough, since they rest on long waves that slide layers, chains or molecules past one another."]}, "run_times": {"this_property": ["r²SCAN+rVV10 single point (12 atoms, 128 k-points): 16 s on 4 vCPUs (AMD EPYC).", "r²SCAN+rVV10 single point, 50 runs: from 8 s (12 atoms, 128 k-points) to 24 s (24 atoms, 64 k-points) on 16 vCPUs (AMD EPYC), summing to 14 min.", "r²SCAN DFPT permittivity and Born charges with their ground state (12 atoms, 72 k-points, further k-points of its own for the field's response): 20 s on 16 vCPUs (AMD EPYC).", "phonopy, phonon spectrum and thermal properties from given force constants (12 atoms): 3 s on 4 vCPUs (AMD EPYC).", "phonopy, phonon density of states from given force constants (12 atoms): 2 s on 4 vCPUs (AMD EPYC).", "phonopy, phonon dispersion from given force constants (12 atoms): 1 s on 4 vCPUs (AMD EPYC).", "Together these used 3.9 vCPU-hours."]}}